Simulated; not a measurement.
{"formula": "Mg2Hg2OF6", "space_group": "Fd-3m", "property": "refractive index and optical absorption", "method": {"name": "r²SCAN by independent particles, moved to HSE06's gap, without excitons, local fields, phonons or spin–orbit coupling", "program": "dft", "known_error": "In our tests on 54 crystals with direct gaps over 1.2 eV, it missed the refractive index measured below the gap by 3% on average, while Abbe numbers were about a quarter too high, and absorption near the edge was often only half the measured."}, "notes": ["If p, d or f levels of Hg form a band edge, spin–orbit coupling mixes them, which can brighten a weak or forbidden transition, though not one that parity forbids.", "The onsets share the error of HSE06's gap. In our tests on 150 semiconductors to which it gave 1 to 4 eV, HSE06 missed the measured gap by 0.3 eV on average, and was up to about 1 eV too narrow in ionic ones.", "The remaining notes are on the crystal's structure and ground state.", "The gap of a halide in r²SCAN is typically 25 to 35% too narrow, by our tests.", "With spin–orbit coupling a gap in r²SCAN is usually too narrow, so it needn't be nearer the real one than the gap without."], "caution": "Some of these results are doubtful; see the notes after them.", "structure": {"origin_choice": 2, "cell": {"a": 10.309}, "sites": [["Mg", "16c", 0, 0, 0], ["Hg", "16d", 0.5, 0.5, 0.5], ["O", "8b", 0.375, 0.375, 0.375], ["F", "48f", 0.3207, 0.125, 0.125]], "relaxed_in": "r²SCAN", "starting_structure": "a guess, made by putting other elements into another crystal's structure, and relaxing or resizing it with learned potentials"}, "values": {"refractive_index_at_long_wavelengths": 1.73, "electronic_permittivity": 3.0, "refractive_index_at_589_nm": 1.77, "abbe_number": 26, "onset_of_direct_absorption_at_1_per_μm_eV": 4.42, "onset_above_band_gap_eV": 1.55, "onset_of_direct_absorption_at_10_per_μm_eV": 4.63, "direct_absorption_at_589_nm_per_μm": 0, "efficiency_of_an_ideal_solar_cell_0.5_μm_thick_by_direct_absorption_percent": 0.5}, "ground_state": {"method": "r²SCAN", "program": "dft", "energy_above_hull_meV_per_atom": 0, "magnetic_order": "none"}, "notes_on_the_results": {"notes": ["Every transition is moved up by 1.14 eV, which makes the least direct gap 2.93 eV, as in HSE06. The band gap in HSE06 is 2.87 eV, and without phonons nothing is absorbed between the two.", "The transition across r²SCAN's least direct gap, at Γ, is forbidden or nearly so: its Kane energy 2|p|²/m is under 0.01 eV. The first transition at that point whose mean Kane energy is 1 eV or more lies 1.51 eV higher.", "Direct absorption that is under 1 per μm, but can still matter in a thick piece, begins at the least direct gap of 2.93 eV.", "Up to 10 eV, the mean ε₂, smoothed by 0.1 eV, has 5 peaks, of which the lowest in energy and the most prominent are 3.4 at 5.6 eV, 2.3 at 7.9 eV, 1.3 at 8.7 eV and 2.7 at 9.7 eV.", "Sunlight (AM1.5G) offers 2.6 mA/cm² above the band gap of 2.87 eV, of which a film 500 nm thick on a mirror, with no reflection at its front, absorbs 0.2 by direct transitions. With only the radiative loss of a perfect absorber with that gap, a film's efficiency would be 0.5%.", "Spin–orbit coupling, which is left out, narrows the least direct gap by 0.26 eV, and may move the onsets by as much. The Abbe number would be lower, with the edge so near to blue light."]}, "run_times": {"this_property": ["HSE06 single point with band energies (22 atoms, 4×4×4 k-mesh, bands at 1 k-point): 34 s on 16 vCPUs (Intel Xeon).", "r²SCAN single point with independent-particle optics (22 atoms, 4×4×4 k-mesh, 170 bands, k·p interpolation between the k-points): 67 s on 4 vCPUs (Intel Xeon).", "r²SCAN single point with independent-particle optics (22 atoms, 4×4×4 k-mesh, 1 k-point for the optics, 31 empty bands): 22 s on 4 vCPUs (Intel Xeon).", "Together these used 15 vCPU-minutes."]}}